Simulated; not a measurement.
{"formula": "Tl3PaGe2Te6", "space_group": "C2/m", "property": "electric field gradients and quadrupole couplings", "method": {"name": "r²SCAN+rVV10", "program": "dft", "known_error": "In our tests on 74 crystals, 83 quadrupole couplings of various elements lay typically 10% from the measured ones, and within 25% four times in five, though small ones can be far off."}, "notes": ["The gradients are for atoms at rest. Vzz is the tensor's principal value of largest size. A coupling is the size of eQVzz/h, for the isotope's tabulated quadrupole moment Q (Stone, IAEA, INDC(NDS)-0833, 2021). A site's number counts its element's sites in the structure's order. The gradients are calculated with harder PAW data than usual, which can change the gradients at elements other than Pa by about a tenth.", "Spin–orbit coupling is left out, which can move the gradients at and beside Tl, Pa and Te. In our tests it moved some heavy elements' by next to nothing, and Bi's in Bi₂Se₃ by over half.", "The remaining notes are on the crystal's structure and ground state.", "Few compounds of Pa have been made, so a missing competing phase is likelier than usual.", "Without spin–orbit coupling, a narrow gap in r²SCAN+rVV10 of a compound of Sb, Te, Hg or Tl can be too wide as well as too narrow.", "With spin–orbit coupling a gap in r²SCAN+rVV10 is usually too narrow, so it needn't be nearer the real one than the gap without."], "caution": "Some of these results are doubtful; see the notes after them.", "structure": {"cell": {"a": 7.575, "b": 13.115, "c": 8.267, "beta": 107.74}, "sites": [["Tl", "2a", 0, 0, 0], ["Tl", "4g", 0, 0.3343, 0], ["Pa", "2d", 0, 0.5, 0.5], ["Ge", "4h", 0, 0.1674, 0.5], ["Te", "4i", 0.2368, 0, 0.708], ["Te", "8j", 0.2351, 0.3335, 0.7065]], "relaxed_in": "r²SCAN+rVV10", "starting_structure": "a calculated one from the Alexandria database"}, "values": {"sites": {"Tl1": {"Vzz_1e21_V_per_m2": 5.07, "asymmetry": 0.82}, "Tl2": {"Vzz_1e21_V_per_m2": -4.51, "asymmetry": 0.57}, "Pa": {"Vzz_1e21_V_per_m2": 10.9, "asymmetry": 0.1, "Vzz_axis": "at 56° to its shortest bond (to Te)"}, "Ge": {"Vzz_1e21_V_per_m2": -1.72, "asymmetry": 0.1, "isotope": "73Ge", "quadrupole_coupling_size_MHz": 8.13, "highest_NQR_line_MHz": 1.35}, "Te1": {"Vzz_1e21_V_per_m2": -17.3, "asymmetry": 0.1}, "Te2": {"Vzz_1e21_V_per_m2": -18.1, "asymmetry": 0.08}}}, "ground_state": {"method": "r²SCAN+rVV10", "program": "dft", "energy_above_hull_meV_per_atom": 12, "magnetic_order": "none"}, "notes_on_the_results": {"notes": ["Where the asymmetry is near 1, Vzz's sign and axis say little."]}, "run_times": {"this_property": ["r²SCAN+rVV10 single point with electric field gradients (12 atoms, 100 k-points, 800 eV cutoff): 1.7 min on 16 vCPUs (Intel Xeon)."]}}